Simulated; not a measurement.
{"formula": "Mn3Co3Ga2", "space_group": "Pmmm", "property": "Bader charges", "method": {"name": "r²SCAN, with Bader's analysis of the density", "program": "our DFT code", "known_error": "In our tests on over 100 crystals, our DFT code's and VASP's mean charges of an element differed by 0.01 e in the median, and by about 0.3 e at most, in perchlorates, where our DFT code's match a calculation with all the electrons."}, "notes": ["Sites are numbered by element in the order of the structure's list, and are given only where an element's atoms differ by 0.05 e or more.", "A Bader charge is not an oxidation state: in a salt it's usually smaller, and in an alloy it also counts how the atoms share the space.", "Our own script averages the atoms' charges, and gives any maximum of the density on a bond between two like atoms of a non-metal or metalloid to those atoms.", "Electrons between the atoms, as in an electride, count as an atom's unless the density has a maximum there.", "The remaining notes are on the crystal's structure and ground state.", "r²SCAN puts the magnetic metals Cr, Fe and Co too low in energy beside many of their compounds, so one that has been made can seem unstable, most of all where that element is among its competing phases.", "r²SCAN can give a metal moments that are too large, or that the real one lacks, and can choose the wrong order.", "r²SCAN's large moments on Mn made several metals' volumes over 5% too large in our tests."], "caution": "The crystal's structure or ground state is in some doubt; see the notes after the results.", "values": {"mean_charges_e": {"Mn": 0.41, "Co": -0.23, "Ga": -0.27}, "charges_of_unlike_sites_e": {"Co1": -0.19, "Co2": -0.35, "Co3": -0.16}, "mean_basin_volumes_Å3": {"Mn": 11.7, "Co": 12.8, "Ga": 14.3}}, "structure": {"cell": {"a": 3.832, "b": 3.508, "c": 7.598}, "sites": [["Mn", "1a", 0, 0, 0], ["Mn", "2s", 0.5, 0, 0.2618], ["Co", "1c", 0, 0, 0.5], ["Co", "1f", 0.5, 0.5, 0], ["Co", "1h", 0.5, 0.5, 0.5], ["Ga", "2r", 0, 0.5, 0.2572]], "relaxed_in": "r²SCAN", "starting_structure": "a calculated one from the Alexandria database"}, "ground_state": {"method": "r²SCAN", "program": "our DFT code", "energy_above_hull_meV_per_atom": 41, "magnetic_order": "ferromagnetic", "kind_of_order_is_decided_in_this_method": false}, "notes_on_the_results": {"notes": ["The remaining notes are on the crystal's structure and ground state.", "The crystal's relaxation moved far from the starting structure.", "The magnetic order is undecided, since the lowest states are too close to rank with confidence."]}, "run_times": {"this_property": ["Our DFT code, r²SCAN single point with Bader charges (8 atoms, 900 k-points, spin-polarised): 41 s on 16 vCPUs (AMD EPYC)."]}}